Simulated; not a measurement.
{"formula": "TlTeS3", "space_group": "C2/m", "property": "relaxed structure and formation energy", "method": {"name": "r²SCAN+rVV10", "program": "our DFT code"}, "notes": ["A learned potential took the relaxation's first steps, and DFT finished it. No distortion of lower symmetry was looked for, except any that an order of spins or orbitals brings, so the crystal may be unstable against one.", "The values with spin–orbit coupling rest on a further run, with no atom moved. All the others leave it out. In our tests on six compounds, our DFT code and VASP differed by 0.01 eV per atom on average in the coupling's effect on the formation energy.", "The hull is built from a list of measured and predicted phases of these elements, in the same method. Most of those were relaxed by a learned potential and then loosely by DFT, which in a few left the potential's cell as it was.", "Without spin–orbit coupling, which lowers free atoms of Tl, Pb, Bi and Po, the cohesive energy is too high.", "A label such as S1 counts that element's sites, in the structure's order.", "The formation energy is relative to hcp Tl, trigonal Te and orthorhombic S₈.", "Our list of phases has no other structure of this formula, so none was compared.", "Without spin–orbit coupling, a narrow gap in r²SCAN+rVV10 of a compound of Sb, Te, Hg or Tl can be too wide as well as too narrow."], "caution": "Some of these results are doubtful; see the notes after them.", "values": {"formation_energy_eV_per_atom": -0.124, "energy_above_hull_meV_per_atom": 46, "cohesive_energy_eV_per_atom": 2.94, "band_gap_eV": 0.54, "gap_is_direct": false, "least_direct_gap_eV": 0.97, "density_g_per_cm3": 5.55, "volume_Å3_per_atom": 25.63, "magnetic_order": "none", "formation_energy_with_spin_orbit_eV_per_atom": -0.088, "band_gap_with_spin_orbit_eV": 0.5, "least_direct_gap_with_spin_orbit_eV": 0.89, "dimensions_of_bonding": 3, "is_polar": false, "nearest_neighbours_Å": {"S–S": 2.05, "Te–S": 2.37, "Tl–S": 3.15}, "neighbours": {"Tl": "7 S at 3.15 to 3.46 Å", "Te": "5 S (1 at 2.37, 2 at 2.60 and 2 at 2.80 Å) [TeS₅ square pyramid]", "S1": "1 S at 2.05 Å, 2 Te at 2.80 Å and 1 Tl at 3.46 Å", "S2": "2 Te at 2.60 Å (96° apart) and 2 Tl at 3.43 Å", "S3": "1 Te at 2.37 Å and 4 Tl (2 at 3.15 and 2 at 3.17 Å)"}, "shortest_distances_of_other_pairs_Å": {"Tl–Tl": 3.85}, "lowest_mixture_of_other_formulas": [{"formula": "Tl2TeS3", "space_group": "Pnma", "share_of_atoms": 0.6, "formation_energy_eV_per_atom": -0.284, "structure_is_from": "the Materials Project"}, {"formula": "S", "share_of_atoms": 0.3}, {"formula": "Te", "share_of_atoms": 0.1}], "energy_above_that_mixture_meV_per_atom": 46}, "structure": {"cell": {"a": 13.231, "b": 3.862, "c": 10.099, "beta": 96.53}, "sites": [["Tl", "4i", 0.1332, 0, 0.4196], ["Te", "4i", 0.3584, 0, 0.1472], ["S", "4i", -0.0036, 0, 0.8981], ["S", "4i", 0.266, 0, 0.8136], ["S", "4i", 0.4432, 0, 0.3664]], "relaxed_in": "r²SCAN+rVV10", "before_relaxation": {"source": "a calculated one from the Alexandria database", "space_group": "C2/m", "cell": {"a": 13.996, "b": 3.923, "c": 10.08, "beta": 96.95}, "sites": [["Tl", "4i", 0.1233, 0, 0.412], ["Te", "4i", 0.3578, 0, 0.1451], ["S", "4i", 0.003, 0, 0.8989], ["S", "4i", 0.26, 0, 0.8177], ["S", "4i", 0.4398, 0, 0.3681]]}}, "notes_on_the_results": {"notes": ["With a gap as narrow as this crystal's, r²SCAN+rVV10 can put the wrong valley lowest, as it does in Ge.", "Through its 7 S, Tl shares faces with 3 Tl, edges with 2 Tl and 3 Te, and corners with 4 Te. Through its 5 S, Te shares edges with 3 Tl and 2 Te, and corners with 4 Tl.", "No moments survive from a start with parallel spins.", "The band gap is indirect, from the zone-boundary point k = (0, 0, 0.5) to a point near k = (0.92, 0, −0.17). The least direct gap lies at a point near k = (0.92, 0, −0.08). Here k is in the reciprocal axes of the conventional cell."], "on_the_method": {"known_error": "On compounds with a large volume per atom in our tests, it missed measured formation enthalpies by 0.06 eV per atom and volumes by 1.7% on average. Its competing phases and elements may have used any of our builds. Put on one zero, their energies agreed within 0.13 meV per atom in nine of ten, but about one magnetic run in fifty ended in another state."}}, "run_times": {"relaxation_and_ground_state": ["The learned potential PET-MAD, first guess at the structure, which DFT may not use (10 atoms): 14 s on 4 vCPUs (AMD EPYC).", "Our DFT code, r²SCAN+rVV10 single point, 2 runs (10 atoms): 17 s (60 k-points) and 28 s (40 k-points, spin-polarised) on 4 vCPUs (Intel Xeon).", "Our DFT code, r²SCAN+rVV10 relaxation, 2 runs (10 atoms): 12 s (160 k-points, 2 steps) and 20 s (80 k-points, 13 steps) on 16 vCPUs (Intel Xeon).", "Our DFT code, r²SCAN+rVV10 single point with band energies (10 atoms, 96 k-points, bands at 139 k-points): 11 s on 16 vCPUs (Intel Xeon).", "Our DFT code, r²SCAN+rVV10 single point with band energies, 2 runs (10 atoms, 96 k-points, bands at 20 k-points): 12 to 23 s each on 4 vCPUs (Intel Xeon).", "Our DFT code, r²SCAN+rVV10+SOC single point with band energies (10 atoms, 60 k-points, bands at 13 k-points): 26 s on 16 vCPUs (Intel Xeon).", "Together these used 25 vCPU-minutes."]}}